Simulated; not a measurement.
{"formula": "BaMg9Ag3", "space_group": "C2/m", "property": "Bader charges", "method": {"name": "r²SCAN, with Bader's analysis of the density", "program": "our DFT code", "known_error": "In our tests on over 100 crystals, our DFT code's and VASP's mean charges of an element differed by 0.01 e in the median, and by about 0.3 e at most, in perchlorates, where our DFT code's match a calculation with all the electrons."}, "notes": ["Sites are numbered by element in the order of the structure's list, and are given only where an element's atoms differ by 0.05 e or more.", "A Bader charge is not an oxidation state: in a salt it's usually smaller, and in an alloy it also counts how the atoms share the space.", "Our own script averages the atoms' charges, and gives any maximum of the density on a bond between two like atoms of a non-metal or metalloid to those atoms.", "Electrons between the atoms, as in an electride, count as an atom's unless the density has a maximum there."], "structure": {"cell": {"a": 5.665, "b": 14.736, "c": 7.511, "beta": 108.43}, "sites": [["Ba", "2a", 0, 0, 0], ["Mg", "2c", 0, 0, 0.5], ["Mg", "8j", 0.0935, 0.3861, 0.2217], ["Mg", "8j", 0.1527, 0.181, 0.3433], ["Ag", "2d", 0, 0.5, 0.5], ["Ag", "4e", 0.25, 0.25, 0]], "relaxed_in": "r²SCAN", "starting_structure": "a calculated one from the Alexandria database"}, "values": {"mean_charges_e": {"Ba": 0.99, "Mg": 0.82, "Ag": -2.78}, "charges_of_unlike_sites_e": {"Mg1": 0.71, "Mg2": 0.92, "Mg3": 0.74, "Ag1": -3.58, "Ag2": -2.39}, "mean_basin_volumes_Å3": {"Ba": 29.8, "Mg": 14.7, "Ag": 45.1}}, "ground_state": {"method": "r²SCAN", "program": "our DFT code", "energy_above_hull_meV_per_atom": 31, "magnetic_order": "none"}, "run_times": {"this_property": ["Our DFT code, r²SCAN single point with Bader charges (13 atoms, 375 k-points): 26 s on 16 vCPUs (AMD EPYC)."]}}